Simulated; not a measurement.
{"film": "amorphous As₂Se₃", "guest": "W", "method": "Plane-wave PAW DFT in our DFT code, at Γ, in fixed periodic cells with one added atom of the guest. Many starts were proposed by a learned potential, and r²SCAN found every structure here, with a cutoff of 330 eV, coarse grids and a held total spin. Energies are single points at those structures, with a free spin and the program's search for lower electronic states, in r²SCAN, r²SCAN+rVV10 and PBEsol at 570 eV, and in HSE06 and DD-PBE0 at 510 eV. (The cutoffs are smooth, and the program's warnings quote their upper ends, 10% higher.) Another method may prefer another site, spin or path than r²SCAN's. DD-PBE0 is PBE0 with 1/ε∞ of exact exchange, here 0.13. A full shell with a wide gap was tested for a magnetic state only in r²SCAN. There is no spin–orbit coupling, and no thermal or zero-point term. A cell's highest filled and lowest empty Kohn–Sham levels are given where they lie at the guest, shifted for its images, which can put them outside the gap.", "cells": "The film is modelled by 6 periodic cells, with no surface, which were chosen from 10 for a low energy and a wide gap. First a learned NEP potential quenched them from the melt at a median rate of about 0.5 K/ps under 0.3 GPa, and the learned PET-MAD-S 1.6 annealed those. r²SCAN, in an earlier build of our DFT code, then aged each by keeping whichever of over 100 local disturbances lowered it, and r²SCAN+rVV10 relaxed it to zero stress. This record uses 2 of them.", "check_against_measurements": "We found no measured energy of solution or charge level to check these against. The charges missed their comparison: cells with Cu, Ag or Au are stablest at −1 at mid-gap, while tracers of all three drift as about +1 in the real glass. In HSE06, +1 lies under 0.1 eV higher (4% of the gap or less). The guest's Bader charge is nearly the same at both, so the glass holds the two further electrons. Ten ions' bonds in silica, two silicate glasses and As₂Se₃ were a mean of 3.7% from those in X-ray absorption, and mostly too long, which missed our mark of 3%. The measured ions have compensating charges nearby, which these lack, and six are in a glass of another composition.", "known_errors": "Cells scatter by a median 0.14 eV, and in 10 trials another seed's first search moved the stablest energy by a mean of 0.15 eV (each about 6% of a typical one), and at worst by 0.65 eV. In cells four times as large, 9 energies at charge +1 moved by a mean of 0.02 eV (about 1%), 16 at +2 by 0.10 eV (2%), and 10 at higher charges by 0.25 eV (5%), and at worst by 0.53 eV. About a tenth of charged sites have a potential that is centred away from the guest, and can be further off. VASP's r²SCAN, at the same structures, differed from 21 energies of solution by a mean of 0.04 eV (1.5%). A search twice as hard found a site over 0.1 eV lower for 16 of 81 charges, and ended that much higher for 3. Real films have rarer and deeper sites, and other defects, than a few small cells do, and their density may differ.", "film_alone": {"atoms_in_a_cell": {"As": 42, "Se": 63}, "density_g_per_cm3": 4.47, "r²SCAN_permittivity_at_Γ_as_a_median_of_three_cells": {"static": 10.57, "optical": 7.47}, "gap_at_Γ_eV": {"r²SCAN": 1.52, "r²SCAN+rVV10": 1.5, "PBEsol": 1.23, "HSE06": 2.0, "DD-PBE0": 2.0}, "flaws_summed_over_these_cells": {"As with 4 bonds": 1, "Se with 3 bonds": 2, "Se with 1 bonds": 1}}, "definitions": "An energy of solution is that of moving one atom from its own crystal (bcc W, relaxed in each semilocal method on a dense mesh), or from the vacuum, to the lowest site found in a cell. Any electrons go to or from the middle of that method's gap. A real contact sets another Fermi level, and each eV higher adds the charge × 1 eV, so a negative energy needn't mean that the metal dissolves. A charge is the whole cell's, and needn't be the guest's oxidation state. Its images are corrected by Kumagai and Oba's scheme. Charges from 0 to +5 were tried. A learned potential relaxed over 100 starts in a cell, in its voids and its bonds, and at each charge r²SCAN relaxed the lowest few and some others. The guest replaces no atom, so a slow reaction with the film could end lower. A charge has values only if r²SCAN leaves no loose electron, hole or spin in the film in at least half of the cells, though the film's own bonds may take up or give a pair of electrons. A level under 0 or over the gap lies in a band. Two of the film's atoms count as bonded up to 0.33 Å over their covalent radii's sum, unless both are Si, Ge, B or P and they share two or more N, O or C neighbours. A bond is listed as broken or made only if their distance also changes by over 0.5 Å, and a metal's contacts with metals, Si or Ge aren't listed.", "stablest_charge_at_mid-gap": {"r²SCAN": "0", "r²SCAN+rVV10": "0", "PBEsol": "0", "HSE06": "0", "DD-PBE0": "0"}, "its_mean_energy_of_solution_eV": {"from_its_crystal": {"r²SCAN": -0.39, "r²SCAN+rVV10": -0.39, "PBEsol": -0.32}, "from_the_free_atom": {"r²SCAN": -8.32, "r²SCAN+rVV10": -8.75, "PBEsol": -9.47, "HSE06": -7.83, "DD-PBE0": -8.19}}, "references'_moments_μB": {"the_free_atom": 6.0}, "mean_charge_levels_over_the_valence_edge_eV": {"r²SCAN": {"+5/+4": -0.59, "+4/+2": -0.1, "+2/0": 0.16}, "r²SCAN+rVV10": {"+5/+4": -0.58, "+4/+2": -0.11, "+2/0": 0.15}, "PBEsol": {"+5/+4": -0.54, "+4/+3": -0.22, "+3/+2": 0.04, "+2/0": 0.19}, "HSE06": {"+5/+4": -0.22, "+4/+3": 0.1, "+3/+2": 0.25, "+2/+1": 0.34, "+1/0": 0.43}, "DD-PBE0": {"+5/+4": -0.25, "+4/+2": 0.19, "+2/0": 0.42}}, "methods_agree_on": {"the_stablest_charge": true, "the_sign_from_its_crystal": true, "the_sign_from_the_free_atom": true}, "by_charge": {"0": {"mean_from_its_crystal_eV": {"r²SCAN": -0.39, "r²SCAN+rVV10": -0.39, "PBEsol": -0.32}, "mean_from_the_free_atom_eV": {"r²SCAN": -8.32, "r²SCAN+rVV10": -8.75, "PBEsol": -9.47, "HSE06": -7.83, "DD-PBE0": -8.19}, "r²SCAN_lowest_sites": {"cell 1": {"from_its_crystal_eV": -0.2, "film's_bonds_changed": {"broken": {"As–Se": 2, "Se–Se": 1}}, "neighbours_Å": "Se 2.35, Se 2.45, Se 2.48, Se 2.49, As 2.59, As 2.64", "guest's_Bader_charge_e": 1.31, "cell's_moment_μB": 0, "lowest_empty_level": {"over_the_film's_valence_edge_eV": 1.39, "share_on_the_guest": 0.36}, "atoms_within_3.6_Å_of_the_guest_xyz": "Se -1.34 1.54 -1.17; Se 1.83 -0.81 -1.41; Se -1.75 -1.00 1.44; Se 1.43 0.26 2.03; As -0.11 -2.14 -1.46; As 1.92 1.80 0.26; As -3.18 0.22 -0.06"}, "cell 2": {"from_its_crystal_eV": -0.58, "film's_bonds_changed": {"broken": {"As–Se": 4, "Se–Se": 1}, "made": {"As–Se": 2}}, "neighbours_Å": "Se 2.24, Se 2.46, Se 2.50, Se 2.51, As 2.59, As 2.72", "guest's_Bader_charge_e": 1.34, "cell's_moment_μB": 0, "atoms_within_3.6_Å_of_the_guest_xyz": "Se 0.23 -1.01 -1.99; Se -0.79 2.32 -0.06; Se -1.47 -1.19 1.63; Se 1.92 -0.84 1.39; As 2.35 1.09 0.08; As -2.57 0.83 -0.33"}}}, "+1": {"mean_from_its_crystal_eV": {"r²SCAN": 0.31, "r²SCAN+rVV10": 0.29, "PBEsol": 0.14}, "mean_from_the_free_atom_eV": {"r²SCAN": -7.62, "r²SCAN+rVV10": -8.06, "PBEsol": -9.01, "HSE06": -7.26, "DD-PBE0": -7.57}, "r²SCAN_lowest_sites": {"cell 1": {"from_its_crystal_eV": 0.56, "charge_correction_in_that_eV": 0.12, "film's_bonds_changed": {"broken": {"As–Se": 2, "Se–Se": 1}}, "neighbours_Å": "Se 2.37, Se 2.44, Se 2.47, Se 2.49, As 2.59, As 2.65", "guest's_Bader_charge_e": 1.31, "cell's_moment_μB": 1.0, "guest's_Hirshfeld_moment_μB": 0.01, "atoms_within_3.6_Å_of_the_guest_xyz": "Se -1.36 1.56 -1.16; Se 1.84 -0.83 -1.39; Se -1.71 -0.98 1.50; Se 1.48 0.29 1.98; As -0.09 -2.16 -1.43; As 1.92 1.82 0.20; As -3.12 0.17 -0.06"}, "cell 2": {"from_its_crystal_eV": 0.05, "charge_correction_in_that_eV": 0.14, "film's_bonds_changed": {"broken": {"As–Se": 8, "Se–Se": 1}, "made": {"As–Se": 6, "As–As": 1}}, "neighbours_Å": "Se 2.25, Se 2.47, Se 2.51, Se 2.61, Se 2.63, Se 2.88", "guest's_Bader_charge_e": 1.43, "cell's_moment_μB": 1.0, "guest's_Hirshfeld_moment_μB": 0.65, "highest_filled_level": {"over_the_film's_valence_edge_eV": 0.17, "share_on_the_guest": 0.32}, "atoms_within_3.6_Å_of_the_guest_xyz": "Se 1.31 -1.56 -0.97; Se 0.99 2.22 -0.44; Se 0.65 -0.36 2.40; Se -1.42 0.90 -2.00; Se -2.02 -1.64 0.39; Se -1.89 1.66 1.41; As 0.03 1.92 2.94; As -2.43 -0.43 2.55"}}}, "+2": {"mean_from_its_crystal_eV": {"r²SCAN": 0.82, "r²SCAN+rVV10": 0.81, "PBEsol": 0.53}, "mean_from_the_free_atom_eV": {"r²SCAN": -7.1, "r²SCAN+rVV10": -7.55, "PBEsol": -8.62, "HSE06": -6.6, "DD-PBE0": -7.04}, "r²SCAN_lowest_sites": {"cell 1": {"from_its_crystal_eV": 1.09, "charge_correction_in_that_eV": 0.42, "film's_bonds_changed": {"broken": {"As–Se": 7, "Se–Se": 3}, "made": {"As–Se": 7, "Se–Se": 1}}, "neighbours_Å": "Se 2.27, Se 2.29, Se 2.42, Se 2.45, Se 2.94", "guest's_Bader_charge_e": 1.46, "cell's_moment_μB": 0, "lowest_empty_level": {"over_the_film's_valence_edge_eV": 0.72, "share_on_the_guest": 0.28}, "atoms_within_3.6_Å_of_the_guest_xyz": "Se 0.85 -1.77 1.14; Se 1.74 1.42 -0.44; Se -1.35 1.44 1.40; Se -0.57 -0.42 -2.35; Se -2.47 -1.54 -0.35"}, "cell 2": {"from_its_crystal_eV": 0.55, "charge_correction_in_that_eV": 0.51, "film's_bonds_changed": {"broken": {"As–Se": 8, "Se–Se": 1}, "made": {"As–Se": 6, "As–As": 1}}, "neighbours_Å": "Se 2.25, Se 2.41, Se 2.44, Se 2.62, Se 2.67, Se 2.87", "guest's_Bader_charge_e": 1.49, "cell's_moment_μB": 0, "lowest_empty_level": {"over_the_film's_valence_edge_eV": 0.28, "share_on_the_guest": 0.33}, "atoms_within_3.6_Å_of_the_guest_xyz": "Se 1.27 -1.63 -0.88; Se 0.71 -0.20 2.30; Se 0.95 2.16 -0.60; Se -2.06 -1.59 0.24; Se -1.44 0.88 -2.06; Se -1.95 1.65 1.31; As -2.51 -0.44 2.45; As -0.15 2.05 2.93"}}}, "+3": {"mean_from_its_crystal_eV": {"r²SCAN": 1.82, "r²SCAN+rVV10": 1.8, "PBEsol": 1.1}, "mean_from_the_free_atom_eV": {"r²SCAN": -6.11, "r²SCAN+rVV10": -6.56, "PBEsol": -8.04, "HSE06": -5.85, "DD-PBE0": -6.23}, "r²SCAN_lowest_sites": {"cell 1": {"from_its_crystal_eV": 2.06, "charge_correction_in_that_eV": 0.86, "film's_bonds_changed": {"broken": {"As–Se": 4}, "made": {"As–Se": 2}}, "neighbours_Å": "Se 2.42, Se 2.54, Se 2.54, Se 2.59, Se 2.63, As 2.67, Se 2.79", "guest's_Bader_charge_e": 1.36, "cell's_moment_μB": 1.0, "guest's_Hirshfeld_moment_μB": 0.64, "lowest_empty_level": {"over_the_film's_valence_edge_eV": 0.21, "share_on_the_guest": 0.33}, "atoms_within_3.6_Å_of_the_guest_xyz": "Se 0.95 -2.05 -0.87; Se 1.89 1.23 1.16; Se 0.78 1.60 -1.82; Se -1.61 1.97 0.51; Se 0.24 -1.29 2.29; As -2.53 -0.45 0.75; Se -2.13 -0.72 -1.65"}, "cell 2": {"from_its_crystal_eV": 1.58, "charge_correction_in_that_eV": 0.99, "film's_bonds_changed": {"broken": {"As–Se": 8, "Se–Se": 1}, "made": {"As–Se": 6, "As–As": 1}}, "neighbours_Å": "Se 2.24, Se 2.40, Se 2.47, Se 2.59, Se 2.66, Se 2.97", "guest's_Bader_charge_e": 1.49, "cell's_moment_μB": 1.0, "guest's_Hirshfeld_moment_μB": 0.01, "atoms_within_3.6_Å_of_the_guest_xyz": "Se 1.32 -1.51 -1.00; Se 0.78 -0.28 2.25; Se 0.87 2.27 -0.41; Se -2.06 -1.55 0.25; Se -1.34 0.91 -2.12; Se -2.01 1.64 1.45; As -0.01 2.01 2.84; As -2.45 -0.51 2.52"}}}, "+4": {"mean_from_its_crystal_eV": {"r²SCAN": 2.55, "r²SCAN+rVV10": 2.52, "PBEsol": 1.94}, "mean_from_the_free_atom_eV": {"r²SCAN": -5.38, "r²SCAN+rVV10": -5.83, "PBEsol": -7.21, "HSE06": -4.94, "DD-PBE0": -5.42}, "r²SCAN_lowest_sites": {"cell 1": {"from_its_crystal_eV": 2.9, "charge_correction_in_that_eV": 1.41, "film's_bonds_changed": {"broken": {"As–Se": 3, "Se–Se": 1}, "made": {"As–Se": 2, "As–As": 1}}, "neighbours_Å": "Se 2.27, Se 2.37, Se 2.44, Se 2.55, Se 2.59", "guest's_Bader_charge_e": 1.49, "cell's_moment_μB": 0, "atoms_within_3.6_Å_of_the_guest_xyz": "Se -0.18 -1.76 -1.43; Se 1.06 1.69 -1.27; Se -2.36 0.59 0.04; Se 1.67 -1.11 1.57; Se 0.00 1.40 2.18"}, "cell 2": {"from_its_crystal_eV": 2.2, "charge_correction_in_that_eV": 1.66, "film's_bonds_changed": {"broken": {"As–Se": 8, "As–As": 1, "Se–Se": 1}, "made": {"As–Se": 8, "As–As": 1}}, "neighbours_Å": "Se 2.24, Se 2.44, Se 2.48, Se 2.60, Se 2.62, Se 2.93", "guest's_Bader_charge_e": 1.5, "cell's_moment_μB": 0, "lowest_empty_level": {"over_the_film's_valence_edge_eV": -0.3, "share_on_the_guest": 0.4}, "atoms_within_3.6_Å_of_the_guest_xyz": "Se 1.46 -1.37 -1.00; Se 0.89 2.27 -0.19; Se 0.78 -0.46 2.31; Se -2.05 -1.57 0.29; Se -1.25 0.86 -2.13; Se -1.91 1.57 1.58; As 0.11 1.92 2.97"}}}, "+5": {"mean_from_its_crystal_eV": {"r²SCAN": 3.9, "r²SCAN+rVV10": 3.85, "PBEsol": 3.09}, "mean_from_the_free_atom_eV": {"r²SCAN": -4.03, "r²SCAN+rVV10": -4.5, "PBEsol": -6.06, "HSE06": -3.72, "DD-PBE0": -4.18}, "r²SCAN_lowest_sites": {"cell 1": {"from_its_crystal_eV": 4.28, "charge_correction_in_that_eV": 2.19, "film's_bonds_changed": {"broken": {"As–Se": 6}, "made": {"As–Se": 5, "Se–Se": 1}}, "neighbours_Å": "Se 2.43, Se 2.46, Se 2.53, Se 2.56, As 2.63, Se 2.63", "guest's_Bader_charge_e": 1.33, "cell's_moment_μB": 1.0, "guest's_Hirshfeld_moment_μB": 0.66, "lowest_empty_level": {"over_the_film's_valence_edge_eV": -0.36, "share_on_the_guest": 0.37}, "atoms_within_3.6_Å_of_the_guest_xyz": "Se 1.93 -1.14 -0.94; Se -0.78 2.24 -0.65; Se -1.22 -0.91 -2.02; Se 1.72 1.64 0.95; As -2.37 -0.81 0.81; Se 0.66 -0.95 2.36"}, "cell 2": {"from_its_crystal_eV": 3.51, "charge_correction_in_that_eV": 2.31, "film's_bonds_changed": {"broken": {"As–Se": 8, "As–As": 1, "Se–Se": 1}, "made": {"As–Se": 8, "As–As": 1}}, "neighbours_Å": "Se 2.24, Se 2.44, Se 2.49, Se 2.60, Se 2.62, Se 2.93", "guest's_Bader_charge_e": 1.51, "cell's_moment_μB": 1.0, "atoms_within_3.6_Å_of_the_guest_xyz": "Se 1.47 -1.36 -1.00; Se 0.88 2.27 -0.19; Se 0.78 -0.46 2.32; Se -2.04 -1.57 0.29; Se -1.26 0.86 -2.13; Se -1.91 1.57 1.58; As 0.10 1.91 2.97"}}}}, "doubts": ["Some of these results are doubtful; see the notes after them."], "notes_on_the_results": {"doubts": ["No lower charge than the stablest was tried.", "At charge 0 in cell 1, the guest binds to or undoes a flaw of the cell's own (As with 4 bonds), which may hold some of the charge, and may be rarer in a real film.", "At charge 0 in cell 2, the guest binds to or undoes a flaw of the cell's own (Se with 1 bonds), which may hold some of the charge, and may be rarer in a real film.", "At charge +1 in cell 1, in r²SCAN, r²SCAN+rVV10, PBEsol, HSE06 and DD-PBE0, a hole lies in the film, or in a new bond between its anions.", "At charge +1 in cell 1, the guest binds to or undoes a flaw of the cell's own (As with 4 bonds), which may hold some of the charge, and may be rarer in a real film.", "At charge +1 in cell 2, the guest binds to or undoes a flaw of the cell's own (Se with 1 bonds), which may hold some of the charge, and may be rarer in a real film.", "At charge +2 in cell 1, the guest binds to or undoes a flaw of the cell's own (As with 4 bonds, Se with 3 bonds), which may hold some of the charge, and may be rarer in a real film.", "At charge +2 in cell 2, the guest binds to or undoes a flaw of the cell's own (Se with 1 bonds), which may hold some of the charge, and may be rarer in a real film.", "At charge +3 in cell 1, the guest binds to or undoes a flaw of the cell's own (As with 4 bonds, Se with 3 bonds), which may hold some of the charge, and may be rarer in a real film.", "At charge +3 in cell 2, in r²SCAN, r²SCAN+rVV10, PBEsol, HSE06 and DD-PBE0, a hole lies in the film, or in a new bond between its anions.", "At charge +3 in cell 2, the guest binds to or undoes a flaw of the cell's own (Se with 1 bonds), which may hold some of the charge, and may be rarer in a real film.", "At charge +4 in cell 1, the guest binds to or undoes a flaw of the cell's own (As with 4 bonds), which may hold some of the charge, and may be rarer in a real film.", "At charge +4 in cell 2, the guest binds to or undoes a flaw of the cell's own (Se with 1 bonds, Se with 3 bonds), which may hold some of the charge, and may be rarer in a real film.", "At charge +5 in cell 1, the guest binds to or undoes a flaw of the cell's own (As with 4 bonds), which may hold some of the charge, and may be rarer in a real film.", "At charge +5 in cell 2, in r²SCAN, r²SCAN+rVV10, PBEsol, HSE06 and DD-PBE0, a hole lies in the film, or in a new bond between its anions.", "At charge +5 in cell 2, the program questions the state or energy in DD-PBE0 (gap_may_close).", "At charge +5 in cell 2, the guest binds to or undoes a flaw of the cell's own (Se with 1 bonds, Se with 3 bonds), which may hold some of the charge, and may be rarer in a real film."]}, "run_times": ["the guest's starting places, by geometry alone, 2 runs: 8 to 9 s each on 4 vCPUs (AMD EPYC 9755).", "relaxations with a learned potential, and not DFT, 24 runs (106 atoms): 3 to 33 s each on one shared H100.", "relaxations at each charge, in r²SCAN at the searches' cutoff, in our DFT code, 2 runs (106 atoms): 332 to 408 s each on one H100.", "relaxations at each charge, in r²SCAN at the searches' cutoff, in our DFT code, 2 runs (106 atoms): 4,705 to 5,738 s each on 4 vCPUs (AMD EPYC 9755).", "single points in r²SCAN, then r²SCAN+rVV10, then PBEsol, with the search for lower states, in our DFT code, 14 runs (105 to 106 atoms): 141 to 1,881 s each on 8 vCPUs (AMD EPYC, AMD EPYC 9755).", "single points in HSE06, then DD-PBE0, with the search for lower states, in our DFT code, 2 runs (105 atoms): 23 to 62 s each on one H200.", "single points in HSE06, then DD-PBE0, with the search for lower states, in our DFT code, 12 runs (106 atoms): 51 to 104 s each on one H100.", "relaxations of the film with the guest taken out, in r²SCAN at the searches' cutoff, in our DFT code, 2 runs (105 atoms): 1,356 to 1,681 s each on 4 vCPUs (AMD EPYC 9755).", "single points in r²SCAN, with the search for lower states, in our DFT code, 2 runs (105 atoms): 524 to 1,396 s each on 8 vCPUs (AMD EPYC 9755).", "the free atom in r²SCAN, in our DFT code (1 atoms): 44 s on 8 vCPUs (AMD EPYC).", "the free atom in r²SCAN+rVV10, in our DFT code (1 atoms): 45 s on 8 vCPUs (AMD EPYC).", "the free atom in PBEsol, in our DFT code (1 atoms): 18 s on 8 vCPUs (AMD EPYC).", "the free atom in HSE06, in our DFT code (1 atoms): 46 s on 8 vCPUs (AMD EPYC).", "the free atom in DD-PBE0, in our DFT code (1 atoms): 59 s on 8 vCPUs (AMD EPYC 9755).", "the guest's own crystal, relaxed in r²SCAN, in our DFT code (1 atoms): 10 s on 8 vCPUs (AMD EPYC).", "the guest's own crystal, relaxed in r²SCAN+rVV10, in our DFT code (1 atoms): 9 s on 8 vCPUs (AMD EPYC).", "the guest's own crystal, relaxed in PBEsol, in our DFT code (1 atoms): 8 s on 8 vCPUs (AMD EPYC)."]}